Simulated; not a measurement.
{"formula": "RuAgSb6", "space_group": "C2/m", "property": "Mössbauer parameters", "of": {"nucleus": "121Sb"}, "method": {"name": "r²SCAN+rVV10", "program": "dft", "known_error": "In our tests its isomer shifts missed 16 measured ones by 0.5 mm/s on average, and its quadrupole couplings missed 83 measured ones of various elements, three of them Sb's, by 10% in the median."}, "notes": ["The parameters are for atoms at rest. Velocities are for the γ ray of 37.13 keV. The coupling is eQVzz, for the ground level's tabulated quadrupole moment Q of −543 mb (Stone, IAEA, INDC(NDS)-0833, 2021). A site's number counts its element's sites in the structure's order.", "The isomer shift is against InSb, from the density at the nucleus by a straight line that is fitted to the measured shifts of 16 sites. In our tests that line put InSb itself at +0.47 mm/s, and not at zero. How well it ranks similar crystals hasn't been tested.", "Spin–orbit coupling is left out, which can move the gradients at and beside Sb. In our tests it moved some heavy elements' by next to nothing, and Bi's in Bi₂Se₃ by over half."], "structure": {"cell": {"a": 13.325, "b": 9.392, "c": 9.479, "beta": 134.18}, "sites": [["Ru", "4e", 0.25, 0.25, 0], ["Ag", "4f", 0.25, 0.25, 0.5], ["Sb", "4i", 0.1399, 0, 0.2913], ["Sb", "4i", 0.1694, 0, 0.0173], ["Sb", "8j", 0.0105, 0.3467, 0.856], ["Sb", "8j", 0.1508, 0.1562, 0.6631]], "relaxed_in": "r²SCAN+rVV10", "starting_structure": "a calculated one from the Alexandria database"}, "values": {"sites": {"Sb1": {"isomer_shift_mm_per_s": -1.68, "quadrupole_coupling_mm_per_s": 3.11, "Vzz_1e21_V_per_m2": -7.1, "asymmetry": 0.52, "Vzz_axis": "at 62° to its shortest bond (to Ag)"}, "Sb2": {"isomer_shift_mm_per_s": -0.55, "quadrupole_coupling_mm_per_s": 12.54, "Vzz_1e21_V_per_m2": -28.6, "asymmetry": 0.69, "Vzz_axis": "along b"}, "Sb3": {"isomer_shift_mm_per_s": -1.07, "quadrupole_coupling_mm_per_s": 8.67, "Vzz_1e21_V_per_m2": -19.8, "asymmetry": 0.28, "Vzz_axis": "towards a neighbouring Ru"}, "Sb4": {"isomer_shift_mm_per_s": -1.06, "quadrupole_coupling_mm_per_s": 7.79, "Vzz_1e21_V_per_m2": -17.8, "asymmetry": 0.52, "Vzz_axis": "towards a neighbouring Ru"}}, "mean_isomer_shift_mm_per_s": -1.08}, "ground_state": {"method": "r²SCAN+rVV10", "program": "dft", "energy_above_hull_meV_per_atom": 73, "magnetic_order": "none"}, "notes_on_the_results": {"notes": ["By Löwdin's projections, Sb2's valence shell holds 1.66 s and 3.18 p electrons, of which the p orbital along the axis of Vzz holds 1.22 electrons, and the two across it 0.98 each on average; Sb3's valence shell holds 1.72 s and 3.28 p electrons, of which the p orbital along the axis of Vzz holds 1.20 electrons, and the two across it 1.04 each on average; Sb4's valence shell holds 1.72 s and 3.27 p electrons, of which the p orbital along the axis of Vzz holds 1.18 electrons, and the two across it 1.05 each on average. These counts move charge from anions to cations, so they compare only between sites with like neighbours, and to about 0.03 electron. In our tests such counts followed large changes of a gradient, but not always those of about 10%. In a few test crystals an s electron was worth about −19 mm/s of shift, and a p electron +1."]}, "run_times": {"this_property": ["r²SCAN+rVV10 single point with electric field gradients, 2 runs (16 atoms): 35 s (6×6×6 k-mesh) and 61 s (500 k-points) on 16 vCPUs (Intel Xeon).", "r²SCAN+rVV10 single point (16 atoms, 6×6×6 k-mesh): 68 s on 16 vCPUs (Intel Xeon).", "Together these used 44 vCPU-minutes."]}}